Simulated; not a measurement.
{"formula": "TiNiB3", "space_group": "Cmcm", "property": "magnetic ordering temperature, exchange couplings and magnons", "method": {"name": "r²SCAN linear response, with a classical Monte Carlo", "program": "The DFT code and UppASD 6.0.2"}, "notes": ["The spins are turned slightly, with all the electrons free to relax, and the energy is mapped on E = −Σ J e·e over pairs of unit vectors, so a positive J favours parallel spins.", "The Curie–Weiss temperature is much rougher than an ordering temperature, and can have the wrong sign where couplings compete.", "A coupling's neighbours are the number of such pairs that an atom of its first site has, on average."], "caution": "Some of these results are doubtful; see the notes after them.", "structure": {"cell": {"a": 3.148, "b": 17.602, "c": 3}, "sites": [["Ti", "4c", 0, 0.0757, 0.25], ["Ni", "4c", 0, 0.7934, 0.25], ["B", "4c", 0, 0.3751, 0.25], ["B", "4c", 0, 0.475, 0.25], ["B", "4c", 0, 0.6767, 0.25]], "relaxed_in": "r²SCAN", "starting_structure": "a calculated one from the Alexandria database"}, "values": {"curie_temperature_K": 71, "mean_field_temperature_K": 103, "curie_weiss_temperature_K": 103, "model_keeps_the_order": true, "magnon_bandwidth_meV": 246, "mean_spins_with_what_they_induce_μB": {"Ni": 0.33}, "chief_couplings": [{"pair": "Ni–Ni", "distance_Å": 2.66, "neighbours": 4, "J_meV": 3.99}, {"pair": "Ni–Ni", "distance_Å": 3.0, "neighbours": 2, "J_meV": -0.09}, {"pair": "Ni–Ni", "distance_Å": 3.15, "neighbours": 2, "J_meV": 0.45}, {"pair": "Ni–Ni", "distance_Å": 4.35, "neighbours": 4, "J_meV": 1.59}, {"pair": "Ni–Ni", "distance_Å": 5.01, "neighbours": 4, "J_meV": 0.33}, {"pair": "Ni–Ni", "distance_Å": 5.18, "neighbours": 4, "J_meV": 0.3}, {"pair": "Ni–Ni", "distance_Å": 6.7, "neighbours": 4, "J_meV": 0.56}, {"pair": "Ni–Ni", "distance_Å": 8.06, "neighbours": 4, "J_meV": 0.16}]}, "ground_state": {"method": "r²SCAN", "program": "dft", "energy_above_hull_meV_per_atom": 46, "magnetic_order": "ferromagnetic", "kind_of_order_is_decided_in_this_method": false}, "notes_on_the_results": {"notes": ["No d or f shell in it has a moment of over 0.25 μB, so the model takes the atoms with the largest moments for its spins. Such moments needn't act as rigid spins, so its temperatures may be far off.", "In this calculation it is a metal.", "All of one atom's couplings add up to: Ni +26.7 meV. The model fades them out between 12 and 24 Å, and each sum is of the faded ones, though the chief couplings are given whole.", "In the model this order is stable against every small turn, so no spiral, canting or other order lies lower.", "Moments this small change their size as they turn, which the model leaves out, so the temperatures may be wrong by a factor of two or more.", "The magnons are from linear spin-wave theory without anisotropy, and the stiffness D of ħω = Dq² is 224 meV Å², the geometric mean of three principal values that run from 140 to 390. That is an exchange stiffness A of 0.72 pJ/m. But the long waves depend too much on distant couplings for that to be given as a value. The higher magnons would be broadened by the electrons' spin flips. The model holds these small moments at a fixed size, so its magnons may be far off.", "The response is on a k-mesh of 1,280 points, with a smearing of 0.1 eV.", "A metal's distant couplings converge slowly. In our test on 142 metals of up to 16 atoms, by the force theorem, a k-mesh 1.5 times as fine, with the couplings faded out by 36 Å, changed the mean-field temperature by a median 1%. It changed those stiffnesses and magnon speeds that we would give as values by a median 3%, and one in ten by over 14%, and it reversed the order's stability against small turns in 9 of the metals.", "The remaining notes are on the crystal's structure and ground state.", "The magnetic order is undecided, since the lowest states are too close to rank with confidence. DFT often gives a metal weak moments that the real one lacks, so this one's may not be real."]}, "run_times": {"this_property": ["r²SCAN single point (10 atoms, 243 k-points, spin-polarised, light settings): 9 s on 4 vCPUs (AMD EPYC).", "r²SCAN single point with exchange couplings (10 atoms, 1,280 k-points, spin-polarised): 3.9 min on 8 vCPUs (Intel Xeon).", "UppASD, classical Heisenberg Monte Carlo temperature scan with the model's ground state and spin waves (2 spins and 1,400 couplings per cell, supercells of some thousands of spins): 3.6 min on 4 vCPUs (AMD EPYC).", "Together these used 46 vCPU-minutes."]}}